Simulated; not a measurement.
{"formula": "Li3YBi2S6", "space_group": "C2/m", "property": "Bader charges", "method": {"name": "r²SCAN, with Bader's analysis of the density", "program": "our DFT code", "known_error": "In our tests on over 100 crystals, our DFT code's and VASP's mean charges of an element differed by 0.01 e in the median, and by about 0.3 e at most, in perchlorates, where our DFT code's match a calculation with all the electrons."}, "notes": ["A Bader charge is not an oxidation state: in a salt it's usually smaller, and in an alloy it also counts how the atoms share the space.", "Our own script averages the atoms' charges, and gives any maximum of the density on a bond between two like atoms of a non-metal or metalloid to those atoms.", "The values leave out spin–orbit coupling.", "The remaining notes are on the crystal's structure and ground state.", "Without spin–orbit coupling, the gap in r²SCAN of a compound of Pb, Bi or Po can be far wider than the real one, as it is in PbTe and Bi₂Te₃.", "With spin–orbit coupling a gap in r²SCAN is usually too narrow, so it needn't be nearer the real one than the gap without."], "structure": {"cell": {"a": 6.849, "b": 11.874, "c": 6.661, "beta": 110.05}, "sites": [["Li", "2a", 0, 0, 0], ["Li", "4g", 0, 0.324, 0], ["Y", "2d", 0, 0.5, 0.5], ["Bi", "4h", 0, 0.1656, 0.5], ["S", "4i", 0.2584, 0, 0.7556], ["S", "8j", 0.249, 0.337, 0.7572]], "relaxed_in": "r²SCAN", "starting_structure": "a calculated one from the Alexandria database"}, "values": {"mean_charges_e": {"Li": 0.91, "Y": 2.03, "Bi": 1.38, "S": -1.25}, "mean_basin_volumes_Å3": {"Li": 4.0, "Y": 14.4, "Bi": 21.0, "S": 31.0}}, "ground_state": {"method": "r²SCAN", "program": "our DFT code", "energy_above_hull_meV_per_atom": 2, "magnetic_order": "none"}, "run_times": {"this_property": ["Our DFT code, r²SCAN single point with Bader charges (12 atoms, 180 k-points): 34 s on 4 vCPUs (Intel Xeon)."]}}